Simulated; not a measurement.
{"formula": "Sc4Ni3", "space_group": "C2/m", "property": "plasma frequency and Fermi velocity", "method": {"name": "r²SCAN", "program": "The DFT code and BoltzTraP2 26.3.1", "known_error": "In our tests on 28 metals, its plasma frequencies missed the measured ones by 13% in the median and were mostly too high, most of all in the magnets Fe and FeSn, at 1.7 and 2.6 times the measured."}, "notes": ["BoltzTraP2 interpolated the bands from 1234 irreducible k-points. The sums over the Fermi surface are at 300 K, without spin–orbit coupling. The plasma frequency is Drude's, unscreened. All electrons are taken to have one mean free path λ, which isn't calculated. Correlations that make electrons heavier are left out."], "values": {"plasma_frequency_eV": 3.23, "rms_fermi_velocity_1e5_m_per_s": 3.44, "resistivity_times_mean_free_path_1e-16_ohm_m2": 17.0, "lowest_plasma_frequency_eV": 2.92, "highest_plasma_frequency_eV": 3.52, "resistivity_times_mean_free_path_along_best_axis_1e-16_ohm_m2": 14.8, "resistivity_times_mean_free_path_along_worst_axis_1e-16_ohm_m2": 20.2}, "structure": {"cell": {"a": 12.579, "b": 4.223, "c": 5.025, "beta": 105.94}, "sites": [["Sc", "4i", 0.1577, 0, 0.7908], ["Sc", "4i", 0.4047, 0, 0.7269], ["Ni", "2a", 0, 0, 0], ["Ni", "4i", 0.2237, 0, 0.3302]], "relaxed_in": "r²SCAN", "starting_structure": "a calculated one from the Alexandria database"}, "ground_state": {"method": "r²SCAN", "program": "dft", "energy_above_hull_meV_per_atom": 83, "magnetic_order": "none"}, "notes_on_the_results": {"notes": ["The plasma frequency is 3.52 eV at 15° from the normal to the bc plane, 3.23 along b and 2.92 at 15° from c, with a root mean square of 3.23. On their own k-mesh, these sums have 0.62 states per eV and atom at the Fermi level.", "The resistivity times λ is 14.8 × 10⁻¹⁶ Ω m² at 13° from the normal to the bc plane, 16.9 along b and 20.2 at 13° from c, with a harmonic mean of 17.0."]}, "run_times": {"this_property": ["r²SCAN single point with band energies, 5 runs (7 atoms, 384 k-points): from 6 s (bands at 165 k-points) to 25 s (bands at 320 k-points) on 16 vCPUs, summing to 66 s.", "BoltzTraP2, band interpolation and Boltzmann transport, 3 runs (7 atoms, 4 bands): from 3 s (165 irreducible k-points) to 6 s (1,234 irreducible k-points) on 4 vCPUs (Intel Xeon), summing to 12 s.", "Together these used 18 vCPU-minutes."]}}